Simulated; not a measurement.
{"material": "amorphous Al₁O₁.₂₉N₀.₁₄ on GaN", "family": "amorphous insulators on GaN and silicon carbide", "design": {"channel": "GaN", "host": "Al", "guest": null, "share": 0.4, "nitrogen": 0.1}, "what": "one cell of amorphous Al₁O₁.₂₉N₀.₁₄", "formula": "Al51N7O66", "method": "Quenched from the melt with the learned potential PET-MAD, which also gave the vibrations, and relaxed with its cell in r²SCAN (our DFT code). The gap with vibrations is from one snapshot, so its difference from the gap at rest is noisy. A gap is at Γ. It passes over one filled level for every 20 anions, and up to as many empty ones that are spread over fewer than ten atoms. Our DFT code is version 0.2.0, and VASP is version 6.6.1, in our patched build r10. PET-MAD gives forces in two ways, as the gradient of its energy and by a quicker direct prediction, which needn't agree with it. This cell was quenched with the gradient, and the glasses in the method's own check against measurements with the direct forces. The optical permittivity is from r²SCAN in VASP.", "check_against_measurements": {"summary": "Barriers for holes were compared with 18 photoemission values from three groups, mostly of simple oxides on GaN. A change of insulator within one group's values was 0.63 eV off, against 1.03 eV for predicting no change, but among the metal oxides alone it was hardly better than predicting no change. Barriers for electrons failed the same check (1.6 eV off, no better than no change), and oxynitrides, the interface's own dipole and the other properties are unchecked.", "properties": {"barrier for holes": {"bar": "missed, with an error in a change of 0.63 eV, where 0.5 was allowed and predicting no change gives 1.03", "least_change_taken_as_resolved": "0.65 eV"}}, "failed": {"barrier for electrons": "an error in a change of 1.63 eV, against a bar of 0.50 and 1.60 for predicting no change"}}, "known_limit": "Against 12 measured cases on GaN and SiC, ten of this method's conduction edges were within about 0.8 eV, as often high as low. MgO's was about 3 eV too low, and that of an oxide of Al and Ti 1.5 eV too high. So a change in the barrier for electrons between insulators was no better than predicting none.", "caveats": ["By our own rule, a cell is partly crystallised if its cations' strongest Bragg peak is over half a perfect crystal's. Glassy ones have 0.15 to 0.4 of it, and some lie between.", "The hybrid's gaps of these glasses can miss those of real films by about 2 eV either way. Silica's is 9.9 eV against a measured 8.9 (Afanas'ev and Stesmans, 2000), and MgO's barriers on GaN are 2.3 eV for holes and 0.1 for electrons, against a measured 1.2 and 2.8 (Supardan and colleagues, 2019)."], "quench_ps": 13.8, "partly_crystallised": false, "density_g_cm3": 3.14, "optical_permittivity_zz": 2.938, "gap_ev": {"r2scan": 4.132, "hse06": 5.088, "dielectric_dependent_pbe0": 6.706, "dielectric_dependent_pbe0_with_vibrations": 6.634}, "cations": {"Al": {"anions_around": 4.49, "median_bond_angstrom": 1.824}}, "largest_force_left_ev_angstrom": 0.055, "structure_from_learned_potential": {"lattice_angstrom": [[11.024, 0.0, 0.0], [0.0, 11.024, 0.0], [0.0, 0.0, 11.024]], "sites_fractional": [["Al", 0.9417, 0.519, 0.2268], ["O", 0.6346, 0.7929, 0.1994], ["O", 0.894, 0.7389, 0.6846], ["O", 0.9016, 0.3683, 0.2327], ["Al", 0.7979, 0.2949, 0.1347], ["Al", 0.3995, 0.5516, 0.7979], ["O", 0.9327, 0.2549, 0.616], ["Al", 0.7713, 0.0619, 0.3085], ["Al", 0.6581, 0.2013, 0.8247], ["Al", 0.0134, 0.2524, 0.2419], ["Al", 0.2693, 0.7261, 0.5089], ["O", 0.2994, 0.171, 0.3329], ["O", 0.8281, 0.6052, 0.2841], ["O", 0.6566, 0.9631, 0.0184], ["O", 0.2337, 0.1308, 0.0644], ["Al", 0.2987, 0.1355, 0.4944], ["Al", 0.7433, 0.8616, 0.1033], ["O", 0.2665, 0.0907, 0.7621], ["Al", 0.3992, 0.2947, 0.2812], ["Al", 0.5517, 0.0752, 0.0605], ["N", 0.0956, 0.9261, 0.7228], ["Al", 0.4542, 0.9062, 0.5894], ["O", 0.2502, 0.908, 0.9077], ["O", 0.5967, 0.2087, 0.9758], ["O", 0.6547, 0.0471, 0.7942], ["O", 0.9789, 0.5683, 0.0844], ["O", 0.0266, 0.9355, 0.0254], ["Al", 0.9981, 0.739, 0.0671], ["O", 0.8335, 0.9659, 0.1964], ["O", 0.4507, 0.0243, 0.9496], ["Al", 0.1102, 0.0968, 0.6984], ["O", 0.5436, 0.6408, 0.3832], ["O", 0.9966, 0.8742, 0.4625], ["Al", 0.2204, 0.0865, 0.2194], ["O", 0.8739, 0.8998, 0.8448], ["O", 0.2092, 0.455, 0.0002], ["O", 0.5374, 0.267, 0.7447], ["N", 0.338, 0.4325, 0.358], ["O", 0.1661, 0.7179, 0.0927], ["Al", 0.7657, 0.9456, 0.7384], ["Al", 0.9566, 0.2868, 0.7796], ["O", 0.3282, 0.6453, 0.9158], ["O", 0.9196, 0.1861, 0.1077], ["Al", 0.6071, 0.8275, 0.3823], ["Al", 0.8778, 0.733, 0.8545], ["Al", 0.4743, 0.3096, 0.9563], ["Al", 0.7995, 0.4417, 0.9094], ["Al", 0.0617, 0.5551, 0.5674], ["Al", 0.5385, 0.6169, 0.5605], ["Al", 0.5211, 0.7345, 0.1042], ["O", 0.7219, 0.207, 0.2521], ["O", 0.8865, 0.1099, 0.4091], ["O", 0.0018, 0.7639, 0.2403], ["O", 0.5538, 0.796, 0.5413], ["O", 0.223, 0.9412, 0.267], ["Al", 0.656, 0.2991, 0.3689], ["O", 0.7051, 0.5751, 0.542], ["O", 0.1354, 0.6945, 0.5925], ["Al", 0.8462, 0.6031, 0.6083], ["Al", 0.024, 0.8177, 0.6174], ["O", 0.6521, 0.9978, 0.3834], ["O", 0.0256, 0.6792, 0.9009], ["O", 0.3512, 0.2651, 0.5818], ["O", 0.3678, 0.6117, 0.5533], ["Al", 0.3411, 0.4468, 0.5421], ["Al", 0.1728, 0.4108, 0.339], ["O", 0.5272, 0.6156, 0.7286], ["Al", 0.0122, 0.9686, 0.8664], ["Al", 0.9635, 0.0334, 0.1293], ["N", 0.1352, 0.1151, 0.5288], ["O", 0.5119, 0.2351, 0.3849], ["O", 0.9658, 0.4104, 0.8961], ["O", 0.4673, 0.464, 0.9169], ["Al", 0.4059, 0.5827, 0.3147], ["O", 0.0045, 0.1284, 0.8266], ["Al", 0.7012, 0.5967, 0.3767], ["O", 0.6907, 0.2529, 0.5217], ["Al", 0.3027, 0.0704, 0.9264], ["Al", 0.6294, 0.6821, 0.8281], ["N", 0.7154, 0.4129, 0.0512], ["Al", 0.0632, 0.5253, 0.9572], ["Al", 0.3622, 0.52, 0.0315], ["O", 0.317, 0.4433, 0.7181], ["O", 0.7679, 0.5958, 0.8457], ["Al", 0.1442, 0.6874, 0.2505], ["O", 0.0907, 0.5402, 0.2924], ["Al", 0.5032, 0.0573, 0.3553], ["Al", 0.5851, 0.4577, 0.1457], ["O", 0.3272, 0.2547, 0.9032], ["Al", 0.2914, 0.2828, 0.7418], ["N", 0.4151, 0.3421, 0.1159], ["Al", 0.2781, 0.7784, 0.9956], ["O", 0.4876, 0.0942, 0.1998], ["O", 0.6691, 0.8239, 0.773], ["O", 0.4624, 0.8956, 0.3441], ["O", 0.4363, 0.0511, 0.5132], ["Al", 0.5325, 0.2895, 0.5863], ["O", 0.3846, 0.8183, 0.1113], ["O", 0.8412, 0.7639, 0.0253], ["Al", 0.558, 0.9231, 0.8662], ["O", 0.2976, 0.8647, 0.5812], ["O", 0.7886, 0.2979, 0.8191], ["O", 0.9514, 0.4943, 0.6627], ["O", 0.7532, 0.7689, 0.4065], ["Al", 0.0316, 0.0286, 0.4242], ["O", 0.6436, 0.4419, 0.3009], ["O", 0.1642, 0.4397, 0.5233], ["O", 0.5571, 0.7528, 0.9509], ["Al", 0.8224, 0.1608, 0.5521], ["O", 0.4377, 0.9063, 0.7493], ["O", 0.1296, 0.2775, 0.711], ["Al", 0.0782, 0.2846, 0.547], ["O", 0.0569, 0.0877, 0.2588], ["Al", 0.2504, 0.3012, 0.0575], ["O", 0.826, 0.0237, 0.6215], ["N", 0.4676, 0.5827, 0.1504], ["Al", 0.9056, 0.7454, 0.3715], ["O", 0.0591, 0.3038, 0.3887], ["Al", 0.268, 0.9156, 0.7408], ["Al", 0.3405, 0.8439, 0.2643], ["O", 0.508, 0.4405, 0.5486], ["O", 0.947, 0.6297, 0.4793], ["N", 0.2831, 0.7052, 0.3393], ["O", 0.1557, 0.3134, 0.1899]]}, "structure_after_r2scan": {"lattice_angstrom": [[11.262, 0.079, 0.03], [0.079, 10.861, 0.018], [0.03, 0.018, 10.938]], "sites_fractional": [["Al", 0.9452, 0.5219, 0.2301], ["O", 0.6349, 0.7871, 0.199], ["O", 0.8962, 0.7379, 0.6857], ["O", 0.9024, 0.3698, 0.2372], ["Al", 0.8032, 0.2966, 0.137], ["Al", 0.4017, 0.5495, 0.7993], ["O", 0.9353, 0.2518, 0.6168], ["Al", 0.7709, 0.0616, 0.3108], ["Al", 0.6557, 0.2061, 0.8241], ["Al", 0.0114, 0.252, 0.2455], ["Al", 0.2692, 0.7255, 0.5079], ["O", 0.3003, 0.1687, 0.3331], ["O", 0.8289, 0.6086, 0.283], ["O", 0.6554, 0.9654, 0.0273], ["O", 0.2279, 0.1272, 0.0606], ["Al", 0.2958, 0.1334, 0.4951], ["Al", 0.7435, 0.8592, 0.1063], ["O", 0.2643, 0.0865, 0.7592], ["Al", 0.4014, 0.2884, 0.274], ["Al", 0.5519, 0.0804, 0.0631], ["N", 0.0951, 0.9232, 0.7251], ["Al", 0.4529, 0.9056, 0.5933], ["O", 0.2531, 0.9056, 0.9088], ["O", 0.5925, 0.2151, 0.9764], ["O", 0.6534, 0.048, 0.8016], ["O", 0.9831, 0.5688, 0.0863], ["O", 0.0232, 0.9285, 0.0263], ["Al", 0.9995, 0.7424, 0.0661], ["O", 0.8342, 0.9621, 0.2002], ["O", 0.4509, 0.0259, 0.9553], ["Al", 0.1115, 0.0959, 0.7002], ["O", 0.547, 0.6396, 0.3834], ["O", 0.9923, 0.8762, 0.464], ["Al", 0.2152, 0.0908, 0.2192], ["O", 0.8717, 0.9031, 0.845], ["O", 0.2044, 0.4536, 0.9945], ["O", 0.5396, 0.2624, 0.7353], ["N", 0.3386, 0.4297, 0.3555], ["O", 0.1654, 0.719, 0.0927], ["Al", 0.7627, 0.9481, 0.7406], ["Al", 0.956, 0.2865, 0.7794], ["O", 0.3323, 0.6415, 0.9198], ["O", 0.9208, 0.1843, 0.11], ["Al", 0.6056, 0.828, 0.3811], ["Al", 0.8764, 0.734, 0.8556], ["Al", 0.4636, 0.3046, 0.9581], ["Al", 0.8027, 0.4418, 0.9057], ["Al", 0.0607, 0.555, 0.5621], ["Al", 0.538, 0.6138, 0.5598], ["Al", 0.521, 0.7359, 0.1025], ["O", 0.7222, 0.2079, 0.2504], ["O", 0.8855, 0.1121, 0.4083], ["O", 0.0027, 0.7656, 0.2419], ["O", 0.5511, 0.7967, 0.5396], ["O", 0.2239, 0.9421, 0.2643], ["Al", 0.656, 0.3004, 0.3678], ["O", 0.707, 0.5752, 0.5458], ["O", 0.1342, 0.6949, 0.5859], ["Al", 0.847, 0.6005, 0.6109], ["Al", 0.0226, 0.817, 0.6186], ["O", 0.649, 0.9996, 0.3799], ["O", 0.0231, 0.6802, 0.8996], ["O", 0.3471, 0.2653, 0.5801], ["O", 0.3695, 0.6121, 0.551], ["Al", 0.3421, 0.4456, 0.541], ["Al", 0.1754, 0.4082, 0.3393], ["O", 0.5264, 0.615, 0.7288], ["Al", 0.0089, 0.9672, 0.8663], ["Al", 0.963, 0.0285, 0.1332], ["N", 0.135, 0.1132, 0.5291], ["O", 0.5133, 0.2391, 0.3912], ["O", 0.9642, 0.41, 0.895], ["O", 0.4686, 0.4586, 0.9155], ["Al", 0.41, 0.5798, 0.3159], ["O", 0.0057, 0.1289, 0.8284], ["Al", 0.706, 0.6013, 0.3808], ["O", 0.694, 0.2556, 0.5188], ["Al", 0.3039, 0.0681, 0.925], ["Al", 0.6298, 0.6815, 0.8241], ["N", 0.7271, 0.4181, 0.0511], ["Al", 0.0616, 0.5245, 0.9558], ["Al", 0.3659, 0.5088, 0.0366], ["O", 0.3177, 0.445, 0.7173], ["O", 0.7687, 0.5961, 0.8403], ["Al", 0.1452, 0.6899, 0.2516], ["O", 0.0923, 0.5409, 0.295], ["Al", 0.5021, 0.0597, 0.3556], ["Al", 0.6133, 0.4803, 0.1485], ["O", 0.3252, 0.2496, 0.8966], ["Al", 0.2877, 0.284, 0.7387], ["N", 0.393, 0.3401, 0.11], ["Al", 0.2788, 0.7747, 0.9978], ["O", 0.4874, 0.1142, 0.2024], ["O", 0.6698, 0.8242, 0.7698], ["O", 0.464, 0.898, 0.3357], ["O", 0.4344, 0.0503, 0.5126], ["Al", 0.5313, 0.2851, 0.5777], ["O", 0.3845, 0.8153, 0.1109], ["O", 0.8416, 0.762, 0.0264], ["Al", 0.5564, 0.9237, 0.8674], ["O", 0.2995, 0.8633, 0.5839], ["O", 0.7883, 0.2973, 0.8179], ["O", 0.9549, 0.4896, 0.6591], ["O", 0.7518, 0.7724, 0.4072], ["Al", 0.0295, 0.0308, 0.4262], ["O", 0.6544, 0.4466, 0.3028], ["O", 0.1666, 0.4395, 0.5223], ["O", 0.5601, 0.7544, 0.9494], ["Al", 0.823, 0.165, 0.5525], ["O", 0.4371, 0.9063, 0.7529], ["O", 0.1292, 0.278, 0.7116], ["Al", 0.078, 0.2866, 0.5494], ["O", 0.0553, 0.0849, 0.2613], ["Al", 0.2406, 0.2995, 0.0545], ["O", 0.819, 0.0258, 0.6212], ["N", 0.4759, 0.5789, 0.1499], ["Al", 0.9031, 0.7491, 0.3714], ["O", 0.0591, 0.305, 0.391], ["Al", 0.2655, 0.9128, 0.7421], ["Al", 0.3408, 0.8452, 0.2637], ["O", 0.5073, 0.4403, 0.5458], ["O", 0.9439, 0.6303, 0.479], ["N", 0.2852, 0.7044, 0.3372], ["O", 0.1512, 0.3072, 0.1909]]}, "run_times": ["r²SCAN and HSE06 on the channel's crystal in our DFT code (4 atoms): 11 s on 16 vCPUs (Intel Xeon).", "melt and quench of the insulator on the channel with PET-MAD, 10 runs (310 atoms): 730 to 1,900 s each on 16 vCPUs (AMD EPYC, Intel Xeon).", "r²SCAN relaxation of the stack in our DFT code, 10 runs (400 atoms): 279 to 540 s each on 16 vCPUs (AMD EPYC, Intel Xeon).", "melt, quench and vibrations of the glass with PET-MAD, on its energy's gradient, 6 runs (124 atoms): 2,167 to 2,810 s each on 4 vCPUs (Intel Xeon).", "r²SCAN relaxation of the glass in our DFT code, 6 runs (124 atoms): 77 to 310 s each on 16 vCPUs (AMD EPYC).", "levels of the glass in our DFT code, once with HSE06 and twice with dielectric-dependent PBE0, 6 runs (124 atoms): 127 to 286 s each on 16 vCPUs (AMD EPYC, Intel Xeon)."]}